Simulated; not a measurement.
{"formula": "HfFeCoB2", "space_group": "I-4m2", "property": "relaxed structure and formation energy", "method": {"name": "r²SCAN", "program": "dft", "known_error": "On magnetic metals in our tests, it missed measured formation enthalpies by 0.08 eV per atom and volumes by 2% on average. Its competing phases and elements may have used any of our builds. Put on one zero, their energies agreed within 0.13 meV per atom in nine of ten, but about one magnetic run in fifty ended in another state."}, "notes": ["A learned potential took the relaxation's first steps, and DFT finished it. No distortion of lower symmetry was looked for, except any that an order of spins or orbitals brings, so the crystal may be unstable against one.", "The values with spin–orbit coupling rest on a further run, with no atom moved and the spins started along c. All the others leave it out.", "The hull is built from a list of measured and predicted phases of these elements, in the same method. Most of those were relaxed by a learned potential and then loosely by DFT, which in a few left the potential's cell as it was.", "In our tests the cohesive energies of 22 transition metals missed by 0.4 eV per atom on average, and a compound carries its elements' errors in proportion.", "The states at the Fermi level are averaged over about 0.1 eV.", "Our list of phases has no other structure of this formula, so none was compared.", "r²SCAN puts the magnetic metals Cr, Fe and Co too low in energy beside many of their compounds, so one that has been made can seem unstable, most of all where that element is among its competing phases. In our tests, the formation energies of CoSb, Co₂P, Zr₂Co, HfCo₂, FeGe, FeSi and Cr₃Si lay about 0.1 to 0.2 eV per atom above measured ones, but those of Pt's alloys with Cr or Fe (CrPt₃, FePt, FePt₃ and Fe₃Pt) lay about as far below.", "r²SCAN can give a metal moments that are too large, or that the real one lacks, and can choose the wrong order."], "caution": "Some of these results are doubtful; see the notes after them.", "values": {"formation_energy_eV_per_atom": -0.552, "energy_above_hull_meV_per_atom": 177, "cohesive_energy_eV_per_atom": 6.18, "band_gap_eV": 0.0, "states_at_fermi_level_per_eV_per_atom": 0.51, "unenhanced_sommerfeld_coefficient_mJ_per_K2_per_mol_of_atoms": 1.21, "density_g_per_cm3": 10.14, "volume_Å3_per_atom": 10.31, "magnetic_order": "ferromagnetic", "kind_of_order_is_decided_in_this_method": false, "net_moment_μB_per_formula_unit": 3.1, "formation_energy_with_spin_orbit_eV_per_atom": -0.553, "band_gap_with_spin_orbit_eV": 0.0, "states_at_fermi_level_with_spin_orbit_per_eV_per_atom": 0.5, "dimensions_of_bonding": 3, "is_polar": false, "nearest_neighbours_Å": {"B–B": 1.79, "Co–B": 2.17, "Fe–B": 2.17, "Hf–B": 2.55}, "neighbours": {"Hf": "8 B at 2.55 Å, 4 Fe at 2.82 Å, 4 Co at 2.82 Å and 4 Hf at 3.38 Å", "Fe": "4 B at 2.17 Å, 4 Co at 2.39 Å and 4 Hf at 2.82 Å [FeB₄ tetrahedron, angles 102 to 113°]", "Co": "4 B at 2.17 Å, 4 Fe at 2.39 Å and 4 Hf at 2.82 Å [CoB₄ tetrahedron, angles 102 to 113°]", "B": "1 B at 1.79 Å, 2 Fe at 2.17 Å, 2 Co at 2.17 Å and 4 Hf at 2.55 Å"}, "shortest_distances_of_other_pairs_Å": {"Fe–Fe": 3.38, "Co–Co": 3.38}, "lowest_mixture_of_other_formulas": [{"formula": "HfB2", "space_group": "P6/mmm", "share_of_atoms": 0.6, "formation_energy_eV_per_atom": -1.07, "structure_is_from": "the Materials Project"}, {"formula": "FeCo", "space_group": "Pm-3m", "share_of_atoms": 0.4, "formation_energy_eV_per_atom": -0.219, "structure_is_from": "the Materials Project"}], "energy_above_that_mixture_meV_per_atom": 177}, "structure": {"cell": {"a": 3.378, "c": 9.034}, "sites": [["Hf", "2a", 0, 0, 0], ["Fe", "2c", 0, 0.5, 0.25], ["Co", "2d", 0, 0.5, 0.75], ["B", "4e", 0, 0, 0.4007]], "relaxed_in": "r²SCAN", "before_relaxation": {"source": "a calculated one from the Alexandria database", "space_group": "I-4m2", "cell": {"a": 3.464, "c": 8.529}, "sites": [["Hf", "2a", 0, 0, 0], ["Fe", "2c", 0, 0.5, 0.25], ["Co", "2d", 0, 0.5, 0.75], ["B", "4e", 0, 0, 0.385]]}}, "notes_on_the_results": {"notes": ["The formation energy is relative to hcp Hf, ferromagnetic bcc Fe, ferromagnetic fcc Co (lower in r²SCAN than its usual form) and α-rhombohedral B.", "The magnetic order is undecided, since the lowest states are too close to rank with confidence."]}, "run_times": {"relaxation_and_ground_state": ["The learned potential PET-OMat, first guess at the structure, which DFT may not use (5 atoms): 9 s on 4 vCPUs (AMD EPYC).", "r²SCAN single point, 16 runs: from 7 s (5 atoms, 864 k-points, light settings) to 47 s (10 atoms, 864 k-points, spin-polarised) on 4 vCPUs (AMD EPYC), summing to 6.1 min.", "r²SCAN single point, 5 runs (spin-polarised): from 18 s (10 atoms, 512 k-points, light settings) to 49 s (20 atoms, 432 k-points) on 16 vCPUs (AMD EPYC), summing to 2.4 min.", "r²SCAN relaxation, 4 runs (5 atoms): from 13 s (864 k-points, 5 steps) to 30 s (864 k-points, spin-polarised, 9 steps) on 4 vCPUs (AMD EPYC), summing to 80 s.", "r²SCAN relaxation, 3 runs (spin-polarised): from 16 s (10 atoms, 384 k-points, 6 steps) to 45 s (20 atoms, 180 k-points, 6 steps) on 16 vCPUs (AMD EPYC), summing to 85 s.", "r²SCAN single point with band energies (5 atoms, 1,728 k-points, bands at 348 k-points, spin-polarised): 14 s on 16 vCPUs (AMD EPYC).", "r²SCAN single point with density of states (5 atoms, 432 k-points, 3,456-point k-mesh for the density of states, spin-polarised): 25 s on 4 vCPUs (AMD EPYC).", "r²SCAN+SOC single point with density of states (5 atoms, 432 k-points, 3,456-point k-mesh for the density of states): 20 s on 16 vCPUs (AMD EPYC).", "Together these used 1.7 vCPU-hours."]}}